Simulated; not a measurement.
{"material": "amorphous C₅₀Si₅₀ at 2.617 g/cm³", "family": "covalent amorphous films", "design": {"base": "C", "second": "Si", "second_percent": 50, "third": null, "third_percent": 0, "fourth": null, "fourth_percent": 0, "packing": 101}, "nominal_atomic_percent": {"C": 50.0, "Si": 50.0}, "method": "One cell of this glass, which learned potentials quenched from the melt and DFT then relaxed. One cell's values scatter about the glass's. Springs hindered gas molecules from forming while it was hot, and where there is Si they also hinder any O from bonding to C or H. The density is an input. So fast a quench leaves far more dangling bonds than a real film has, and the composition may really crystallise or unmix. VASP then calculated the cells in r²SCAN+rVV10 at one k-point, without spin. A cell counts as relaxed if no force is over 0.15 eV/Å. A learned potential proposes how the ions follow a strain or a field, and directions in which it slides are pinned. That can leave one cell's modulus a fifth too high. The moduli are Voigt's averages, an upper bound. Neighbours are counted within 0.4 Å of the sum of their covalent radii but not across four-membered rings, and their means are over the atoms other than hydrogen. The mean bond length averages each kind of bond's median, and leaves out bonds to hydrogen. The formation energy is from the elements' crystals and molecules, whose runs had their own cutoff and k-meshes, with no correction. The electrons' responses are plain r²SCAN's. The spectrum is of independent electrons on a finer mesh, with the empty bands raised by HSE06's shift. The index is at 633 nm, from ε∞ in a finite field, with that spectrum's dispersion. A defect's absorption can pull a cell's index below √ε∞.", "check_against_measurements": {"summary": "Against measurements on deposited films, at their measured densities, this method's mean error, and its root-mean-square error in a change, were: Young's modulus 15% high and 31% (9 cases, and 4 with no value); index 31% high and 76% (10 cases, and 7 with no value); dielectric constant κ 4% low and 23% (13 cases, and 1 with no value). Over amorphous materials of all sorts, they were 1% high and 2% for 50 bond lengths, and 1% high and 13% for 53 coordination numbers. The index did no better than predicting no change. No formation energy or thermal conductivity was compared.", "properties": {"Young's modulus": {"bar": "missed, with an error in a change of 31%, against a bar of 22% and 143% for predicting no change", "least_change_taken_as_resolved": "37%"}, "dielectric constant κ": {"bar": "missed, with an error in a change of 23%, against a bar of 15% and 40% for predicting no change", "least_change_taken_as_resolved": "27%"}, "mean bond length": {"bar": "missed, with an error in a change of 2.7% among films, against a bar of 2% and 22% for predicting no change", "least_change_taken_as_resolved": "4%"}, "mean coordination number": {"bar": "missed, with an error in a change of 13% (15% among films), against a bar of 10% and 69% for predicting no change", "least_change_taken_as_resolved": "17%"}}, "failed": {"refractive index": "an error in a change of 76%, against a bar of 3.5% and 18% for predicting no change"}}, "atoms_in_the_cell": {"C": 50, "Si": 50}, "density_g_per_cm3": 2.617, "youngs_modulus_gpa": 238.548, "mean_coordination": 3.94, "mean_bond_length_angstrom": 1.954, "formation_energy_ev_per_atom": 0.242, "pressure_gpa": -15.728, "bulk_modulus_gpa": 103.23, "shear_modulus_gpa": 106.985, "failures": [], "structure_from_the_learned_potential": {"cubic_cell_side_angstrom": 10.835, "positions_angstrom": {"C": [[6.543, 7.446, 0.698], [9.251, 1.661, 5.246], [3.421, 0.715, 4.204], [9.265, 3.652, 10.432], [5.068, 9.864, 0.031], [3.553, 8.903, 8.253], [2.424, 3.545, 3.372], [7.506, 4.404, 5.264], [4.89, 5.733, 3.468], [2.758, 1.368, 0.927], [7.866, 6.839, 3.054], [9.957, 6.696, 0.545], [6.873, 4.362, 1.483], [0.351, 9.978, 4.806], [0.906, 3.926, 0.695], [6.269, 9.933, 3.011], [0.417, 0.93, 2.901], [7.16, 2.561, 7.9], [3.928, 8.525, 2.682], [1.942, 4.931, 6.775], [9.157, 9.379, 2.004], [8.281, 1.622, 2.181], [10.521, 0.308, 7.48], [4.685, 4.73, 8.838], [6.316, 10.41, 8.017], [5.597, 1.971, 10.157], [10.714, 8.983, 9.579], [4.305, 3.699, 5.752], [2.59, 7.653, 5.382], [9.915, 3.73, 7.448], [4.91, 9.496, 5.783], [1.415, 2.11, 5.91], [3.918, 4.14, 0.785], [8.115, 10.708, 10.054], [5.188, 1.759, 2.07], [6.131, 7.596, 9.851], [5.096, 6.356, 6.685], [7.868, 5.469, 8.189], [1.226, 10.642, 7.527], [2.129, 6.185, 2.549], [4.037, 1.414, 7.445], [9.814, 4.064, 2.968], [6.343, 1.23, 5.125], [10.549, 0.785, 0.061], [8.226, 9.375, 5.328], [3.304, 7.146, 10.786], [1.145, 9.201, 1.526], [1.497, 2.735, 9.115], [0.775, 7.835, 7.322], [9.735, 6.32, 5.511]], "Si": [[10.052, 7.761, 8.3], [3.895, 5.488, 10.403], [1.214, 6.512, 6.163], [8.784, 5.391, 4.042], [3.87, 4.965, 7.153], [8.966, 7.891, 6.211], [10.546, 5.143, 10.529], [8.875, 0.258, 0.967], [1.509, 0.759, 4.515], [4.489, 9.877, 3.959], [2.511, 7.794, 1.544], [5.224, 2.805, 8.545], [5.487, 8.909, 1.597], [3.398, 7.061, 3.735], [4.589, 0.811, 0.444], [7.818, 8.886, 3.443], [10.468, 2.165, 6.574], [2.427, 3.079, 0.072], [3.403, 1.88, 2.706], [2.4, 3.618, 5.309], [6.961, 1.064, 9.057], [1.591, 9.078, 8.473], [6.608, 10.261, 6.066], [6.59, 1.009, 3.065], [0.725, 4.303, 8.256], [0.003, 9.832, 2.949], [6.374, 5.987, 2.163], [6.175, 6.116, 8.419], [9.66, 10.667, 5.721], [1.176, 0.4, 1.197], [4.545, 1.78, 5.609], [8.433, 3.793, 8.728], [8.752, 5.092, 6.634], [7.556, 2.483, 5.852], [5.586, 5.053, 5.151], [6.654, 9.467, 9.64], [4.113, 7.953, 6.529], [0.905, 4.478, 2.469], [10.63, 8.381, 0.509], [2.141, 1.495, 7.613], [3.486, 4.84, 2.522], [8.424, 7.317, 1.315], [9.716, 2.064, 3.392], [9.938, 10.669, 9.333], [4.33, 8.37, 9.892], [5.599, 3.198, 0.895], [1.363, 9.084, 6.002], [4.512, 10.4, 7.525], [8.478, 3.536, 1.455], [10.811, 2.577, 10.472]]}}, "structure_relaxed_by_dft": {"cubic_cell_side_angstrom": 10.835, "positions_angstrom": {"C": [[6.529, 7.434, 0.672], [9.249, 1.672, 5.23], [3.434, 0.716, 4.214], [9.264, 3.654, 10.438], [5.062, 9.862, 0.023], [3.508, 8.898, 8.242], [2.424, 3.545, 3.383], [7.53, 4.422, 5.269], [4.875, 5.724, 3.47], [2.768, 1.365, 0.931], [7.862, 6.848, 3.049], [9.945, 6.683, 0.554], [6.879, 4.368, 1.495], [0.369, 10.022, 4.793], [0.907, 3.904, 0.696], [6.287, 9.927, 3.007], [0.434, 0.962, 2.889], [7.163, 2.584, 7.886], [3.938, 8.526, 2.686], [1.943, 4.943, 6.791], [9.197, 9.427, 2.006], [8.29, 1.634, 2.179], [10.516, 0.307, 7.471], [4.723, 4.739, 8.836], [6.309, 10.418, 8.022], [5.614, 1.973, 10.162], [10.64, 8.936, 9.608], [4.319, 3.699, 5.758], [2.534, 7.653, 5.398], [9.936, 3.722, 7.448], [4.902, 9.49, 5.792], [1.417, 2.12, 5.909], [3.924, 4.133, 0.774], [8.099, 10.706, 10.072], [5.194, 1.766, 2.078], [6.132, 7.6, 9.848], [5.105, 6.361, 6.67], [7.963, 5.555, 8.179], [1.189, 10.639, 7.547], [2.118, 6.18, 2.553], [4.035, 1.422, 7.454], [9.817, 4.051, 2.953], [6.352, 1.212, 5.133], [10.549, 0.779, 0.042], [8.292, 9.35, 5.326], [3.298, 7.141, 10.78], [1.147, 9.22, 1.522], [1.519, 2.728, 9.127], [0.608, 7.819, 7.305], [9.865, 6.276, 5.48]], "Si": [[9.868, 7.685, 8.382], [3.923, 5.489, 10.406], [1.116, 6.487, 6.138], [8.809, 5.38, 4.011], [3.884, 4.97, 7.155], [9.163, 7.915, 6.198], [10.559, 5.129, 10.55], [8.887, 0.273, 0.972], [1.522, 0.779, 4.509], [4.495, 9.885, 3.957], [2.497, 7.807, 1.536], [5.23, 2.811, 8.541], [5.494, 8.903, 1.594], [3.386, 7.064, 3.737], [4.594, 0.818, 0.457], [7.853, 8.874, 3.406], [10.474, 2.171, 6.557], [2.439, 3.07, 0.081], [3.409, 1.882, 2.712], [2.411, 3.628, 5.315], [6.963, 1.079, 9.07], [1.501, 9.043, 8.485], [6.616, 10.238, 6.082], [6.602, 1.008, 3.066], [0.758, 4.303, 8.256], [0.017, 9.884, 2.941], [6.344, 5.974, 2.19], [6.182, 6.142, 8.408], [9.673, 10.7, 5.7], [1.181, 0.412, 1.18], [4.552, 1.77, 5.612], [8.458, 3.799, 8.724], [8.821, 5.071, 6.603], [7.559, 2.485, 5.85], [5.595, 5.058, 5.153], [6.634, 9.475, 9.649], [4.086, 7.946, 6.541], [0.898, 4.466, 2.473], [10.54, 8.42, 0.59], [2.132, 1.496, 7.621], [3.476, 4.832, 2.515], [8.362, 7.188, 1.265], [9.728, 2.074, 3.38], [9.911, 10.654, 9.328], [4.306, 8.372, 9.879], [5.611, 3.198, 0.891], [1.327, 9.076, 5.996], [4.494, 10.405, 7.524], [8.485, 3.531, 1.465], [10.815, 2.576, 10.479]]}}, "run_times": ["melt and quenches on learned NEPs in LAMMPS, and an anneal on PET-MAD-S 1.6, 6 runs (100 atoms): 2,652 to 6,250 s each on 4 vCPUs (AMD EPYC, Intel Xeon).", "r²SCAN+rVV10 relaxation in VASP, 6 runs (100 atoms): 205 to 890 s each on 16 vCPUs (AMD EPYC, Intel Xeon).", "r²SCAN response to a field in VASP, 3 runs (100 atoms): 686 to 923 s each on 16 vCPUs (AMD EPYC, Intel Xeon).", "r²SCAN+rVV10 force constants in VASP, 3 runs (100 atoms): 336 to 644 s each on 16 vCPUs (AMD EPYC, Intel Xeon).", "r²SCAN+rVV10 elastic constants in VASP, 6 runs (100 atoms): 518 to 1,117 s each on 16 vCPUs (AMD EPYC, Intel Xeon).", "HSE06 levels in VASP, 4 runs (100 atoms): 75 to 1,003 s each on 16 vCPUs (AMD EPYC, Intel Xeon).", "r²SCAN optical spectrum in VASP, 4 runs (100 atoms): 268 to 533 s each on 16 vCPUs (AMD EPYC, Intel Xeon).", "r²SCAN response to a field in VASP, with no result: 80 s on 16 vCPUs (AMD EPYC)."]}